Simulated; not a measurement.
{"formula": "Ca2Pt", "space_group": "Fm-3m", "property": "orbital make-up of the electronic states", "method": {"name": "r²SCAN, with Löwdin's projections of the states", "program": "our DFT code", "known_error": "In our tests on 61 crystals, our DFT code and VASP agreed within 0.05 eV on a centre and 1 point on a share nine times in ten, but another choice of orbitals often changes a share by 10 to 60% of itself, and typically moves a centre by 0.1 eV, or by 0.3 for an early metal's d and 0.7 for a metal's p."}, "notes": ["Our DFT code projects the states on free atoms' orbitals, made orthogonal by Löwdin's method, and our own script averages over energy, so counts and shares are approximate.", "A shell's centre is the mean energy of the middle 80% of its filled states, over all its element's atoms, and its marks are the means around their 10% and 90% points. Its count includes its share of the bonds, so a formally empty shell has one too.", "Energies are from the Fermi level, and states are counted down to −12 eV. A shell may have gaps between its marks, so its centre is a mean and needn't be a level. Weight in a distant band can pull a mark far out, and the centre too.", "Densities of states are of both spins, and are converged to about 5%, except beside narrow peaks and in dips. Those at the Fermi level are averaged over about 0.1 eV, so beside a steep edge they take in its tail.", "The empty d shell of Ca is projected on for the shares, and not for the counts.", "The d shell of Ca is wide enough to take in part of the neighbours' states, so its weight at the Fermi level can be too high.", "These states are calculated without spin–orbit coupling, which would split Pt 5d."], "caution": "Some of these results are doubtful; see the notes after them.", "values": {"filled_shells": {"Pt 5d": {"electrons_per_atom": 9.6, "centre_eV": -3.09, "lower_mark_eV": -3.3, "upper_mark_eV": -2.9}}, "states_at_the_fermi_level_per_eV_per_atom": 0.22, "mean_states_per_eV_per_atom_in_ranges_from_the_fermi_level": {"−1.5 to 0 eV": 0.44, "−0.3 to 0 eV": 0.14, "0 to 0.3 eV": 0.3, "0 to 1.5 eV": 0.86}, "shares_at_the_fermi_level_percent": {"Ca 3d": 46, "Pt 5d": 5, "the rest": 49}, "states_at_the_fermi_level_per_eV_per_atom_of_its_element": {"Ca 3d": 0.15, "Pt 5d": 0.034}}, "structure": {"cell": {"a": 6.937}, "sites": [["Ca", "8c", 0.25, 0.25, 0.25], ["Pt", "4a", 0, 0, 0]], "relaxed_in": "r²SCAN", "starting_structure": "a calculated one from the Alexandria database"}, "ground_state": {"method": "r²SCAN", "program": "our DFT code", "energy_above_hull_meV_per_atom": 13, "magnetic_order": "none"}, "notes_on_the_results": {"notes": ["Within 1.5 eV of the Fermi level the density of states, per eV and atom and averaged over about 0.1 eV, is highest (1.54) at +1.30 eV. It stays above half of that from +0.68 to +1.48 eV. Within 1.5 eV of the Fermi level it is lowest (0.11) at the lower end of that range.", "The rest of the states lies in shells that aren't named, such as most elements' outer s, or in no orbital, as between the atoms. At the Fermi level it is so large that the named shells are a poor description. Most metals' empty p shells aren't projected on, so their neighbours' counts and shares take in part of that weight."]}, "run_times": {"this_property": ["Our DFT code, r²SCAN single point with density of states, 2 runs (3 atoms, 9×9×9 k-mesh, 16×16×16 k-mesh for the density of states): 8 to 9 s each on 4 vCPUs (AMD EPYC).", "Of these, the runs added for the analysis of the shells (methods run: r²SCAN) used 32 vCPU-seconds.", "Of these, the runs added for the analysis of the Fermi level (methods run: r²SCAN) used 36 vCPU-seconds.", "A calculation may also rest on runs that weren't added for it."]}}